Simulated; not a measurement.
{"step": "Al(CH3)2BrCl* + ScBr2* → Al(CH3)BrCl* + Sc(CH3)Br2*", "face": "Al₃Sc(111)", "about": "Part of a network of reactions for the thermal atomic layer deposition of Al3Sc on itself. The slab was cut from the crystal at rev-vdW-DF2's lattice (a = 4.094 Å), and is 7.3 Å thick, with its lowest 50% of atoms held and Al and Sc outermost. In rev-vdW-DF2 it had the lowest surface energy of 9 endings of 5 low-index faces that aren't polar, each in its smallest cell, at chemical potentials midway between those of the film's equilibria with its two neighbouring solids. In rev-vdW-DF2's tests of this slab with Cl, CO and an adatom, a finer k-mesh than the energies' moved an energy of adsorption by up to 0.03 eV (2.3%), a wider cell (where the site was the same) by 0.04 eV (2.8%), and more held layers by 0.11 eV (7.6%), where the percentages are of those energies' mean size.", "method": "Plane-wave PAW DFT in our DFT code. rev-vdW-DF2 made the structures and vibrations, from starts that learned potentials proposed, and r²SCAN+rVV10, optB88-vdW and RPBE are single points on those structures. optB88-vdW is close kin to rev-vdW-DF2, so their agreement shows little, and RPBE has no dispersion, so it binds large fragments too weakly. A star marks what is adsorbed. Each fragment is alone in its cell on a clean face, where a film that grows is crowded and rough. Energies are electronic, with no zero-point energy unless they say so. The slab is Al48Sc16, with its lowest 32 atoms held, in a cell of 1.16 nm² by 27.5 Å, with a dipole correction. Its k-mesh is 2×2 shifted for structures and 3×3 shifted for energies, which are extrapolated from a Gaussian smearing of 0.2 eV. Each energy had a search for lower electronic states. rev-vdW-DF2's also tested for a magnet, and the other methods have spin only where it found one. Wavenumbers are with the slab held still, so by the reduced mass the stretch of a bond to one of its atoms is too low, by up to about half where that atom is much the lighter. Reactants and products are each at their lowest found, and apart, from runs that aren't among those timed here. Atoms count as bonded within 1.22 times the sum of their covalent radii plus 0.1 Å, and hollows of different stacking aren't told apart.", "search": "The learned potential PET-MAD began 18 scans and 40 guesses with the bonds half made, and refined the lowest. Another learned potential climbed from 32 copies of the lowest tops. DFT tried 2 of the lowest paths, and a lower one may exist. Moves between sites and conformers are taken to be faster than the step. One calculator jumped between all these structures, which is the likely cause of any warning on its trajectory's energy.", "known_errors": ["Against 15 barriers of small molecules on Ru, Rh, Ir and NiAl, derived from measurements (three are those of functionals that match molecular beams, one of them RPBE), the mean absolute error was 0.41 eV (46% of the mean size) in rev-vdW-DF2, 0.50 (55%) in r²SCAN+rVV10, 0.35 (39%) in optB88-vdW and 0.16 (18%) in RPBE. On average rev-vdW-DF2 put the 7 from the gas 0.56 eV (77%) too low, the 5 splittings on the surface 0.29 eV (31%) too low and the 3 recombinations 0.28 eV (22%) too high. In rev-vdW-DF2, 29 differences between them of over 0.2 eV (0.87 on average) were 58% off, and 86% had the right sign. So rev-vdW-DF2 missed our pass mark (0.2 eV and 25%, with differences under 50% off and 85% right in sign). RPBE met it. Trends between faces are barely tested. No measured case had a halogen, a precursor or a large ligand, or was on Mo or a silicide.", "In all 26 whole reactions that were checked against tabulated enthalpies (of metal halides, carbonyls and RuO₄), all four methods put the way from the gaseous precursor to the film too far uphill, by a mean 1.6 to 1.9 eV a molecule (47% to 57% of the mean size). Their spread doesn't show this error, and how it's shared among the steps is unknown.", "A random 162 steps were searched again on PET-MAD alone, about three times as hard and from another seed. In rev-vdW-DF2 its top was over 0.1 eV lower (about 14% of a typical barrier) in 24, and that much higher in 11. Only 10 of the lower ones were converged saddles that lead to the products, and those were at most 0.5 eV lower.", "As a test of the program alone, VASP made r²SCAN+rVV10 single points on the same structures for 1099 steps of smaller fragments without spin. Its barriers differed from our DFT code's by a mean 0.004 eV (0.6% of their mean size), and by at most 0.03."], "outcome": "The top is a saddle that was converged on DFT's forces, with a negative curvature along its mode. DFT relaxations from its two sides gave the structures before and after it. Those could stop at 0.05 eV/Å, so either may be a shelf and no true minimum. It's the highest point of a path of several stages, not all of which DFT followed.", "top_above_the_reactants_eV": {"rev-vdW-DF2": 1.0, "r²SCAN+rVV10": 1.01, "optB88-vdW": 0.96, "RPBE": 1.01, "range": "0.05 eV, 5% of their mean size (0.05 eV without RPBE)"}, "reaction_energy_eV": {"rev-vdW-DF2": -0.49, "r²SCAN+rVV10": -0.54, "optB88-vdW": -0.43, "RPBE": -0.25, "range": "0.29 eV, 68% of their mean size (0.11 eV without RPBE)", "signs": "agree"}, "rates": {"about": "By transition-state theory, at kT/h over the highest in free energy of the top and the two sides, with no tunnelling, diffusion or count of equivalent paths. Where two fragments meet, a constant is per site, and is to be multiplied by both coverages. The adsorbate's atoms vibrate harmonically on a rigid slab, with imaginary modes and those under 50 cm⁻¹ raised to that, which understates the entropy of what is loosely bound.", "°C": [200, 300, 400], "forward": {"rev-vdW-DF2_zero_point_change_to_the_top_eV": -0.04, "rev-vdW-DF2_prefactor_over_the_top_at_300_°C_per_s": "4.2e+12", "log10_rate_constant_per_s": {"rev-vdW-DF2": [2.4, 4.2, 5.5], "r²SCAN+rVV10": [2.3, 4.1, 5.4], "optB88-vdW": [2.8, 4.5, 5.8], "RPBE": [2.2, 4.1, 5.4], "range": [0.6, 0.4, 0.4], "range_without_RPBE": [0.5, 0.4, 0.4]}}, "backward": {"rev-vdW-DF2_zero_point_change_to_the_top_eV": 0.0, "rev-vdW-DF2_prefactor_over_the_top_at_300_°C_per_s": "1.9e+13", "log10_rate_constant_per_s": {"rev-vdW-DF2": [-2.6, 0.2, 2.2], "r²SCAN+rVV10": [-3.2, -0.3, 1.7], "optB88-vdW": [-1.6, 1.0, 2.9], "RPBE": [-0.2, 2.2, 3.9], "range": [3.0, 2.5, 2.2], "range_without_RPBE": [1.6, 1.3, 1.2]}}}, "in_rev-vdW-DF2": {"apart": {"Al(CH3)2BrCl*": "Br to 1 Sc; Cl to 1 Sc", "ScBr2*": "Sc to 3 Al and 2 Sc; Br to 1 Sc (×2)", "Al(CH3)BrCl*": "Al to 2 Al and 1 Sc; Br to 1 Al and 1 Sc; Cl to 1 Sc", "Sc(CH3)Br2*": "Sc to 3 Al and 1 Sc; Br to 1 Sc (×2); C to 1 Sc"}, "along_the_path": {"before": {"eV_against_the_top_on_the_structures_mesh": -1.31, "parting_Al1–C3_Å": 2.01, "forming_C3–Sc12_Å": 2.46, "bonded": "Br to 1 Al; Cl to 1 Sc; Sc to 3 Al and 1 Sc; Br to 1 Sc (×2)"}, "top": {"eV_against_the_top_on_the_structures_mesh": 0.0, "parting_Al1–C3_Å": 3.59, "forming_C3–Sc12_Å": 2.19, "bonded": "Cl to 1 Sc; Sc to 3 Al; Br to 1 Sc (×2)"}, "after": {"eV_against_the_top_on_the_structures_mesh": -0.8, "parting_Al1–C3_Å": 4.74, "forming_C3–Sc12_Å": 2.16, "bonded": "Al to 1 Al and 1 Sc; Br to 1 Al; Cl to 1 Sc; Sc to 3 Al; Br to 1 Sc (×2)"}}, "at_the_top": {"bonds_to_the_slab_Å": {"Cl11–Sc(s)": [2.75], "Sc12–Al(s)": [2.86, 3.06, 3.07], "Br13–Sc(s)": [2.75], "Br14–Sc(s)": [2.77]}, "own_bonds_Å": {"Al1–Br2": 2.27, "Al1–C7": 1.93, "Al1–Cl11": 2.16, "C3–Sc12": 2.19, "Sc12–Br13": 2.64, "Sc12–Br14": 2.64}, "bader_charge_e": -0.43, "bader_charges_e": {"Al1": 2.23, "Br2": -0.78, "C3": -0.5, "C7": -0.75, "Cl11": -0.85, "Sc12": 1.6, "Br13": -0.69, "Br14": -0.7}, "work_function_eV": {"clean": 4.43, "with_it": 4.2}, "d_band_centre_of_the_bonded_atoms_when_clean_eV": 1.95, "largest_move_of_a_slab_atom_Å": 0.32, "wavenumbers_cm-1": "71i 24i 17 28 33 37 39 49 61 66 79 99 100 105 119 123 149 155 174 200 218 229 311 391 413 459 461 655 663 697 1010 1185 1363 1369 1394 1395 2895 2942 2971 3018 3020 3038", "structure_Å": "Al1 0.00 0.00 3.78; Br2 1.91 1.13 3.27; C3 -1.36 3.32 3.94; H4 -1.23 3.90 4.87; H5 -0.43 2.75 3.75; H6 -2.22 2.63 4.06; C7 -0.12 -1.29 5.22; H8 -0.66 -0.85 6.08; H9 0.88 -1.60 5.55; H10 -0.68 -2.17 4.88; Cl11 -1.79 0.25 2.59; Sc12 -1.55 4.75 2.29; Br13 0.64 6.16 2.70; Br14 -3.78 6.09 2.75; Sc(s) -1.55 0.88 -0.08; Al(s) -1.56 5.89 -0.33; Al(s) -0.12 3.38 -0.04; Al(s) -2.99 3.38 -0.05; Sc(s) 1.27 5.92 0.03; Sc(s) -4.39 5.92 0.05"}}, "run_times": ["a search for a fragment's poses with the learned potential PET-MAD (75 atoms): 514 s on 16 vCPUs (AMD EPYC).", "a search for a step's saddles with the learned potential PET-MAD (78 atoms): 1,551 s on 16 vCPUs (AMD EPYC).", "rev-vdW-DF2 search for a saddle and its ends in our DFT code, with the learned potential PET-MAD choosing the steps (78 atoms): 861 s on 16 vCPUs (AMD EPYC).", "rev-vdW-DF2 relaxation of a slab in our DFT code (64 atoms): 17 s on 16 vCPUs (AMD EPYC).", "rev-vdW-DF2 single point on a slab in our DFT code, with a search for lower electronic states, 3 runs (64 to 78 atoms): 16 to 194 s each on 16 vCPUs (AMD EPYC).", "r²SCAN+rVV10 single point on a slab in our DFT code, with a search for lower electronic states, 2 runs (64 to 78 atoms): 87 to 160 s each on 16 vCPUs (AMD EPYC).", "optB88-vdW single point on a slab in our DFT code, with a search for lower electronic states, 2 runs (64 to 78 atoms): 23 to 32 s each on 16 vCPUs (AMD EPYC).", "RPBE single point on a slab in our DFT code, with a search for lower electronic states, 2 runs (64 to 78 atoms): 19 to 22 s each on 16 vCPUs (AMD EPYC).", "searches for saddles and their ends with a learned potential, and not DFT (78 atoms): 40 s on one shared H100.", "rev-vdW-DF2 force constants of an adsorbate by finite differences in our DFT code, 3 runs (78 atoms): 201 to 279 s each on 16 vCPUs (AMD EPYC)."]}